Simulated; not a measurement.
{"formula": "ScHfNiPt", "space_group": "F-43m", "property": "Bader charges", "method": {"name": "r²SCAN, with Bader's analysis of the density", "program": "our DFT code", "known_error": "In our tests on over 100 crystals, our DFT code's and VASP's mean charges of an element differed by 0.01 e in the median, and by about 0.3 e at most, in perchlorates, where our DFT code's match a calculation with all the electrons."}, "notes": ["A Bader charge is not an oxidation state: in a salt it's usually smaller, and in an alloy it also counts how the atoms share the space.", "Our own script averages the atoms' charges, and gives any maximum of the density on a bond between two like atoms of a non-metal or metalloid to those atoms.", "Electrons between the atoms, as in an electride, count as an atom's unless the density has a maximum there.", "The values leave out spin–orbit coupling."], "structure": {"cell": {"a": 6.472}, "sites": [["Sc", "4a", 0, 0, 0], ["Hf", "4b", 0.5, 0.5, 0.5], ["Ni", "4c", 0.25, 0.25, 0.25], ["Pt", "4d", 0.75, 0.75, 0.75]], "relaxed_in": "r²SCAN", "starting_structure": "a calculated one from the Alexandria database"}, "values": {"mean_charges_e": {"Sc": 1.61, "Hf": 1.64, "Ni": -1.06, "Pt": -2.19}, "mean_basin_volumes_Å3": {"Sc": 10.2, "Hf": 13.9, "Ni": 17.8, "Pt": 25.9}}, "ground_state": {"method": "r²SCAN", "program": "our DFT code", "energy_above_hull_meV_per_atom": 108, "magnetic_order": "none"}, "run_times": {"this_property": ["Our DFT code, r²SCAN single point with Bader charges (4 atoms, 15×15×15 k-mesh): 16 s on 4 vCPUs (AMD EPYC)."]}}